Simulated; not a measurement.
{"material": "Au(111) on NbB(111) (CrB structure)", "family": "metal films on borides", "design": {"metal": "Au(111)", "substrate": "NbB(111)"}, "interface": "Au(111) on NbB(111) (CrB structure)", "metal_structure": "fcc", "model": "A clean film on a clean face, at 0 K. It is strained to a common cell with at least six of its atoms to a layer, and never to a smaller one or a multiple of that, even where the two lattices match, so it usually meets the face at many different sites. The work of adhesion is the work to part them, or twice the metal's surface energy if that is less. The contact angle follows from it by the Young–Dupré equation.", "method": "r²SCAN+rVV10 with PAW at 450 eV, in the DFT code. The learned potential PET-MAD searched for the face's reconstruction and the film's placing, and DFT relaxed the lowest that it found, with the ceramic's lower half held and the film's outer layers rigid. There is no dipole correction. Each material's crystal and surface energy, and an insulator's band edges, were calculated once beforehand, and aren't among this design's timed runs.", "check_against_measurements": {"summary": "The work of adhesion was compared with published wetting, mostly read at second hand (Samsonov 1973, Passerone 2006 and 2007, and others). Nearly all is of liquid drops, whose works were divided by 0.78, the median ratio of the liquids' measured tensions to the calculated surface energies. On 18 pairs, changes were 1.21 J/m² off, against 1.36 for predicting none. All 18 were calculated to wet fully, though 13 were measured at over 90°, perhaps on oxidised faces. Each value is then twice the metal's surface energy, whatever the substrate. With one disputed pair, Cu on TiB₂, the method is no better than predicting no change. The height is unchecked. Those pairs are all on TiB₂, ZrB₂ and HfB₂, so the other borides are unchecked, as are films of Sb, Bi and compounds.", "properties": {"work of adhesion": {"bar": "missed, with an error in a change of 1.21 J/m² where at most 0.45 was allowed, and 55% of signs right where 80% were needed", "least_change_taken_as_resolved": "1.3 J/m²"}}}, "known_limit": "The work to part is the strained film's, while the metal's surface energy is the unstrained one. The contact angle, the cap on the work of adhesion and any interface energy therefore mix the two, and may be biased where the strain changes the film's area by over 5%, as it does in this cell. The size of that bias wasn't calculated.", "work_of_adhesion_J_per_m2": 2.45, "work_to_part_J_per_m2": 2.8, "work_to_part_before_sides_relax_J_per_m2": 3.25, "work_to_part_by_PET_MAD_J_per_m2": 2.28, "given_back_as_sides_relax_J_per_m2": {"film": 0.33, "ceramic": 0.12}, "contact_angle_degrees": 0, "metal_surface_energy_J_per_m2": 1.22, "ceramic_surface_energy_mean_of_both_faces_J_per_m2": 3.44, "first_layer_above_highest_ceramic_atom_angstrom": 2.18, "first_layer_to_nearest_ceramic_atom": {"Au–B": {"least_angstrom": 2.22, "mean_angstrom": 2.8, "film_atoms": 12, "film_atoms_near_the_least": 5, "near_means_within_angstrom": 0.35}, "Au–Nb": {"least_angstrom": 2.74, "mean_angstrom": 2.87, "film_atoms": 12, "film_atoms_near_the_least": 12, "near_means_within_angstrom": 0.35}}, "in_the_top_angstrom_of_a_cell_of_the_bare_face": "2 B and 2 Nb", "area_angstrom2": 82.4, "film_principal_strains": [-0.018, -0.0396], "angle_as_laid_between_film_shortest_in_plane_bond_and_face_shortest_repeat_degrees": 7.7, "k_mesh": [5, 2, 1], "crystals": ["NbB is indexed in Cmcm, with a = 3.293 Å, b = 8.729 Å, c = 3.163 Å, as DFT relaxed it. It started from the Crystallography Open Database's entry 1511254, which PET-MAD relaxed first."], "structure_relaxed_by_PET_MAD": {"cell_angstrom": [[-3.503, 4.416, 0.0], [-11.655, -8.831, 0.0], [0.0, 0.0, 28.05]], "elements": ["B", "B", "B", "B", "Nb", "Nb", "Nb", "Nb", "Nb", "Nb", "Nb", "Nb", "B", "B", "B", "B", "B", "B", "B", "B", "Nb", "Nb", "Nb", "Nb", "Nb", "Nb", "Nb", "Nb", "B", "B", "B", "B", "B", "B", "B", "B", "Nb", "Nb", "Nb", "Nb", "Nb", "Nb", "Nb", "Nb", "B", "B", "B", "B", "B", "B", "B", "B", "Nb", "Nb", "Nb", "Nb", "Nb", "Nb", "Nb", "Nb", "B", "B", "B", "B", "Au", "Au", "Au", "Au", "Au", "Au", "Au", "Au", "Au", "Au", "Au", "Au", "Au", "Au", "Au", "Au", "Au", "Au", "Au", "Au", "Au", "Au", "Au", "Au", "Au", "Au", "Au", "Au", "Au", "Au", "Au", "Au", "Au", "Au", "Au", "Au", "Au", "Au", "Au", "Au", "Au", "Au", "Au", "Au", "Au", "Au", "Au", "Au"], "positions_angstrom": [[-9.255, -0.478, 5.5], [-10.417, -4.894, 5.5], [-3.428, 3.938, 5.5], [-4.59, -0.478, 5.5], [-5.82, -2.523, 5.596], [-10.485, -2.523, 5.596], [-11.647, -6.939, 5.596], [-4.657, 1.892, 5.596], [-8.124, -4.263, 6.088], [-12.788, -4.263, 6.088], [-2.296, 0.152, 6.088], [-6.961, 0.152, 6.088], [-8.265, -1.874, 6.096], [-9.428, -6.29, 6.096], [-2.438, 2.542, 6.096], [-3.6, -1.874, 6.096], [-9.235, -2.763, 7.583], [-10.397, -7.179, 7.583], [-3.408, 1.652, 7.583], [-4.57, -2.763, 7.583], [-9.355, -0.367, 7.799], [-10.517, -4.783, 7.799], [-3.527, 4.048, 7.799], [-4.69, -0.367, 7.799], [-6.98, -2.128, 8.24], [-11.645, -2.128, 8.24], [-12.807, -6.543, 8.24], [-5.818, 2.288, 8.24], [-8.271, -4.148, 8.431], [-12.936, -4.148, 8.431], [-2.444, 0.267, 8.431], [-7.109, 0.267, 8.431], [-8.061, -0.634, 9.824], [-9.213, -5.055, 9.843], [-13.878, -5.048, 9.834], [-3.4, -0.629, 9.862], [-9.356, -2.665, 10.026], [-10.501, -7.071, 10.027], [-3.528, 1.763, 10.042], [-4.694, -2.645, 10.028], [-6.961, -4.43, 10.436], [-11.614, -4.425, 10.446], [-1.136, -0.006, 10.464], [-5.815, 0.008, 10.456], [-7.106, -2.023, 10.643], [-11.742, -2.026, 10.672], [-12.907, -6.434, 10.664], [-5.941, 2.417, 10.68], [-8.039, -2.933, 12.003], [-12.657, -2.912, 12.03], [-2.195, 1.493, 11.978], [-6.896, 1.507, 12.002], [-8.224, -0.556, 12.19], [-9.342, -4.984, 12.242], [-13.994, -4.958, 12.207], [-3.55, -0.53, 12.292], [-5.878, -2.284, 12.659], [-10.441, -2.287, 12.738], [-11.585, -6.725, 12.672], [-4.711, 2.138, 12.744], [-7.088, -4.293, 12.698], [-11.711, -4.293, 12.717], [-1.209, 0.107, 12.745], [-5.892, 0.086, 12.74], [-12.5, -4.628, 14.77], [-14.128, -2.231, 15.252], [-15.326, -4.66, 14.75], [-16.282, -7.464, 15.469], [-17.398, -2.692, 14.252], [-17.965, -5.268, 15.246], [-18.865, -7.738, 14.313], [-19.858, -10.591, 14.825], [-20.684, -5.672, 15.206], [-21.632, -8.469, 14.822], [-11.387, -1.968, 15.288], [-13.098, 0.308, 14.974], [-11.003, -3.646, 17.636], [-12.761, -1.422, 17.726], [-13.802, -4.038, 17.46], [-14.842, -6.572, 17.661], [-15.579, -1.801, 17.64], [-16.602, -4.375, 17.614], [-17.76, -6.961, 17.75], [-18.79, -9.545, 17.576], [-19.468, -4.757, 17.748], [-20.545, -7.367, 17.473], [-21.572, -9.899, 17.605], [-23.341, -7.694, 17.512], [-9.686, -2.694, 20.182], [-11.438, -0.486, 20.182], [-12.505, -3.061, 20.182], [-13.571, -5.637, 20.182], [-14.256, -0.854, 20.182], [-15.323, -3.429, 20.182], [-16.39, -6.005, 20.182], [-17.456, -8.581, 20.182], [-18.141, -3.797, 20.182], [-19.208, -6.373, 20.182], [-20.274, -8.949, 20.182], [-22.026, -6.741, 20.182], [-12.276, -4.656, 22.55], [-14.028, -2.448, 22.55], [-15.094, -5.024, 22.55], [-16.161, -7.6, 22.55], [-16.846, -2.816, 22.55], [-17.913, -5.392, 22.55], [-18.979, -7.968, 22.55], [-20.046, -10.543, 22.55], [-20.731, -5.76, 22.55], [-21.798, -8.336, 22.55], [-11.21, -2.08, 22.55], [-12.961, 0.128, 22.55]]}, "structure_relaxed_by_DFT": {"cell_angstrom": [[-3.503, 4.416, 0.0], [-11.655, -8.831, 0.0], [0.0, 0.0, 28.05]], "elements": ["B", "B", "B", "B", "Nb", "Nb", "Nb", "Nb", "Nb", "Nb", "Nb", "Nb", "B", "B", "B", "B", "B", "B", "B", "B", "Nb", "Nb", "Nb", "Nb", "Nb", "Nb", "Nb", "Nb", "B", "B", "B", "B", "B", "B", "B", "B", "Nb", "Nb", "Nb", "Nb", "Nb", "Nb", "Nb", "Nb", "B", "B", "B", "B", "B", "B", "B", "B", "Nb", "Nb", "Nb", "Nb", "Nb", "Nb", "Nb", "Nb", "B", "B", "B", "B", "Au", "Au", "Au", "Au", "Au", "Au", "Au", "Au", "Au", "Au", "Au", "Au", "Au", "Au", "Au", "Au", "Au", "Au", "Au", "Au", "Au", "Au", "Au", "Au", "Au", "Au", "Au", "Au", "Au", "Au", "Au", "Au", "Au", "Au", "Au", "Au", "Au", "Au", "Au", "Au", "Au", "Au", "Au", "Au", "Au", "Au", "Au", "Au"], "positions_angstrom": [[-9.255, -0.478, 5.5], [-10.417, -4.894, 5.5], [-3.428, 3.938, 5.5], [-4.59, -0.478, 5.5], [-5.82, -2.523, 5.596], [-10.485, -2.523, 5.596], [-11.647, -6.939, 5.596], [-4.657, 1.892, 5.596], [-8.124, -4.263, 6.088], [-12.788, -4.263, 6.088], [-2.296, 0.152, 6.088], [-6.961, 0.152, 6.088], [-8.265, -1.874, 6.096], [-9.428, -6.29, 6.096], [-2.438, 2.542, 6.096], [-3.6, -1.874, 6.096], [-9.235, -2.763, 7.583], [-10.397, -7.179, 7.583], [-3.408, 1.652, 7.583], [-4.57, -2.763, 7.583], [-9.355, -0.367, 7.799], [-10.517, -4.783, 7.799], [-3.527, 4.048, 7.799], [-4.69, -0.367, 7.799], [-6.98, -2.128, 8.24], [-11.645, -2.128, 8.24], [-12.807, -6.543, 8.24], [-5.818, 2.288, 8.24], [-8.271, -4.148, 8.431], [-12.936, -4.148, 8.431], [-2.444, 0.267, 8.431], [-7.109, 0.267, 8.431], [-8.063, -0.627, 9.802], [-9.216, -5.046, 9.808], [-13.883, -5.038, 9.82], [-3.402, -0.622, 9.837], [-9.361, -2.652, 10.002], [-10.512, -7.06, 10.002], [-3.534, 1.774, 10.028], [-4.701, -2.639, 10.01], [-6.974, -4.408, 10.422], [-11.626, -4.399, 10.43], [-1.149, 0.014, 10.456], [-5.825, 0.023, 10.448], [-7.118, -2.002, 10.626], [-11.755, -2.007, 10.647], [-12.919, -6.416, 10.648], [-5.953, 2.429, 10.662], [-8.065, -2.901, 11.989], [-12.693, -2.884, 12.01], [-2.205, 1.516, 11.985], [-6.904, 1.53, 11.992], [-8.237, -0.52, 12.16], [-9.345, -4.94, 12.177], [-13.99, -4.92, 12.19], [-3.559, -0.505, 12.246], [-5.904, -2.262, 12.659], [-10.47, -2.267, 12.736], [-11.589, -6.681, 12.661], [-4.711, 2.172, 12.727], [-7.125, -4.254, 12.71], [-11.747, -4.252, 12.708], [-1.227, 0.147, 12.745], [-5.923, 0.129, 12.742], [-12.426, -4.654, 14.787], [-14.029, -2.259, 15.199], [-15.332, -4.632, 14.746], [-16.298, -7.417, 15.439], [-17.397, -2.643, 14.276], [-18.016, -5.228, 15.174], [-18.887, -7.724, 14.323], [-19.904, -10.569, 14.818], [-20.72, -5.614, 15.166], [-21.667, -8.44, 14.84], [-11.305, -2.005, 15.329], [-13.039, 0.261, 14.951], [-11.012, -3.699, 17.593], [-12.769, -1.46, 17.685], [-13.809, -4.077, 17.357], [-14.838, -6.607, 17.623], [-15.589, -1.845, 17.522], [-16.602, -4.412, 17.513], [-17.8, -6.965, 17.664], [-18.808, -9.559, 17.496], [-19.492, -4.758, 17.679], [-20.565, -7.378, 17.385], [-21.574, -9.922, 17.591], [-23.348, -7.72, 17.431], [-9.7, -2.69, 20.036], [-11.452, -0.482, 20.036], [-12.518, -3.058, 20.036], [-13.585, -5.634, 20.036], [-14.27, -0.85, 20.036], [-15.336, -3.426, 20.036], [-16.403, -6.002, 20.036], [-17.47, -8.577, 20.036], [-18.155, -3.794, 20.036], [-19.221, -6.37, 20.036], [-20.288, -8.945, 20.036], [-22.04, -6.738, 20.036], [-12.29, -4.652, 22.403], [-14.042, -2.444, 22.403], [-15.108, -5.02, 22.403], [-16.175, -7.596, 22.403], [-16.86, -2.812, 22.403], [-17.926, -5.388, 22.403], [-18.993, -7.964, 22.403], [-20.06, -10.54, 22.403], [-20.744, -5.756, 22.403], [-21.811, -8.332, 22.403], [-11.224, -2.077, 22.403], [-12.975, 0.131, 22.403]]}, "work_of_adhesion_is_capped": "The calculated work to part is larger than the metal's own work of cohesion, so the work of adhesion is the latter. The work to part is the interface's, and a margin of under about 0.1 J/m² doesn't settle which would break first.", "run_times": ["search of a film's placings with PET-MAD (112 atoms): 76 s on 16 vCPUs (Intel Xeon).", "r²SCAN+rVV10 relaxation of a slab, 5 runs (48 to 112 atoms): 61 to 572 s each on 16 vCPUs (AMD EPYC, Intel Xeon)."]}